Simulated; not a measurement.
{"formula": "BN", "space_group": "P6_3/mmc", "property": "relaxed structure and formation energy", "method": {"name": "r²SCAN+rVV10", "program": "dft", "known_error": "On layered crystals in our tests, it missed measured formation enthalpies by 0.08 eV per atom and volumes by 1.9% on average. Its competing phases and elements may have used one too. Put on one zero, their energies agreed within 0.13 meV per atom in nine of ten, but about one magnetic run in fifty ended in another state."}, "notes": ["A learned potential took the relaxation's first steps, and DFT finished it. No distortion of lower symmetry was looked for, except any that an order of spins or orbitals brings, so the crystal may be unstable against one.", "The hull is built from a list of measured and predicted phases of these elements, in the same method. Most of those were relaxed by a learned potential and then loosely by DFT, which in a few left the potential's cell as it was.", "A crystal with this formula and space group has been made, but this one began from another, predicted structure, and needn't have the same arrangement of atoms.", "The formation energy is relative to α-rhombohedral B and N₂ molecules.", "The gap in r²SCAN+rVV10 is typically 20 to 30% too narrow, by our tests."], "caution": "Some of these results are doubtful; see the notes after them.", "values": {"formation_energy_eV_per_atom": -1.407, "energy_above_hull_meV_per_atom": 0, "cohesive_energy_eV_per_atom": 6.96, "band_gap_eV": 4.11, "gap_is_direct": false, "least_direct_gap_eV": 4.14, "density_g_per_cm3": 2.31, "volume_Å3_per_atom": 8.91, "magnetic_order": "none", "dimensions_of_bonding": 2, "is_polar": false, "nearest_neighbours_Å": {"B–N": 1.44}, "neighbours": {"B": "3 N at 1.44 Å", "N": "3 B at 1.44 Å"}, "lowest_mixture_of_other_formulas": [{"formula": "B13N2", "space_group": "R-3m", "share_of_atoms": 0.577, "formation_energy_eV_per_atom": -0.243, "structure_is_from": "the Materials Project"}, {"formula": "N2", "space_group": "P4_2/mnm", "share_of_atoms": 0.423, "formation_energy_eV_per_atom": -0.047, "structure_is_from": "the Materials Project"}], "energy_above_that_mixture_meV_per_atom": -1247}, "measured": ["Measured: band gap 6.0 eV (hexagonal (α-BN), approximate).", "Measured: band gap 5.9 eV (hexagonal).", "Measured: band gap 6.4 eV (hexagonal, approximate).", "Measured: cohesive energy 6.6 eV per atom (hexagonal).", "Measured: density 2.27 g/cm³ (h-BN).", "Measured: density 2.25 g/cm³ (graphite-like, crystal specific gravity).", "Measured: formation enthalpy -60.2 kcal/mol, or -1.31 eV/atom (hexagonal, 298 K, fluorine combustion calorimetry).", "Measured: formation enthalpy -250.7 kJ/mol (powder, 298.15 K, fluorine bomb calorimetry).", "Measured: formation enthalpy -59.97 kcal/mol, or -1.3 eV/atom (hexagonal, 298 K, fluorine combustion calorimetry).", "Measured on BN (hexagonal (layered), P63/mmc): smallest direct gap 6.42 eV (film, 300 K, photocurrent excitation spectroscopy).", "Measured on BN (hexagonal layered, P63/mmc): smallest direct gap 6.36 eV (film, 300 K, photocurrent excitation spectroscopy).", "Measured: volume 9.04 Å³/atom (diffraction)."], "structure": {"cell": {"a": 2.5, "c": 6.587}, "sites": [["B", "2b", 0, 0, 0.25], ["N", "2c", "1/3", "2/3", 0.25]], "relaxed_in": "r²SCAN+rVV10", "before_relaxation": {"source": "a calculated one from the Alexandria database", "space_group": "P6_3/mmc", "cell": {"a": 2.512, "c": 7.92}, "sites": [["B", "2b", 0, 0, 0.25], ["N", "2c", "1/3", "2/3", 0.25]]}}, "notes_on_the_results": {"notes": ["Through its 3 N, B shares corners with 6 B (B–N–B 120°).", "The strongest bonds, judged by their lengths, form layers, and the shortest contact between those is B–B at 3.29 Å.", "Another structure of this formula, one from the Materials Project in space group P-6m2, lies 2 meV per atom below the crystal, which counts as a tie, and has nearly the same volume.", "No moments survive from a start with parallel spins.", "The band gap is indirect, from a point near k = (0.31, 0.31, 0) to K. At their nearest, the two edges' k-points lie 0.12 Å⁻¹ apart. The least direct gap lies at a point near k = (0.33, 0.33, 0). Here k is in the reciprocal axes of the conventional cell."]}, "run_times": {"relaxation_and_ground_state": ["The learned potential PET-MAD, first guess at the structure, which DFT may not use (4 atoms): 14 s on 4 vCPUs (AMD EPYC).", "r²SCAN+rVV10 single point (4 atoms, 243 k-points, spin-polarised): 5 s on 4 vCPUs (AMD EPYC).", "r²SCAN+rVV10 relaxation, 3 runs (4 atoms): from 4 s (324 k-points, 2 steps) to 6 s (243 k-points, 11 steps) on 4 vCPUs (AMD EPYC), summing to 15 s.", "r²SCAN+rVV10 single point with band energies, 4 runs (4 atoms, 324 k-points): from 3 s (bands at 14 k-points) to 5 s (bands at 158 k-points) on 4 vCPUs (AMD EPYC), summing to 16 s.", "Together these used 3.3 vCPU-minutes."]}}